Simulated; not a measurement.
{"formula": "HfRuTe", "space_group": "F-43m", "property": "band gap", "method": {"name": "HSE06, without phonons or spin–orbit coupling, but for the values that name the coupling", "program": "dft"}, "notes": ["The change that spin–orbit coupling makes to the gap is from HSE06 made self-consistent with it."], "structure": {"cell": {"a": 6.261}, "sites": [["Hf", "4a", 0, 0, 0], ["Ru", "4c", 0.25, 0.25, 0.25], ["Te", "4b", 0.5, 0.5, 0.5]], "relaxed_in": "r²SCAN", "starting_structure": "a calculated one from the Alexandria database"}, "values": {"band_gap_eV": 0.75, "gap_type": "direct", "valence_top_at": "Γ", "conduction_bottom_at": "Γ", "least_direct_gap_eV": 0.75, "band_gap_with_spin_orbit_eV": 0.74, "least_direct_gap_with_spin_orbit_eV": 0.74}, "ground_state": {"method": "r²SCAN", "program": "dft", "energy_above_hull_meV_per_atom": 65, "band_gap_eV": 0.49, "band_gap_with_spin_orbit_eV": 0.48, "magnetic_order": "none"}, "notes_on_the_results": {"on_the_method": {"known_error": "In our tests on 13 compounds of Ru, Rh or Os without moments, to which it gave under 2.3 eV, HSE06's gap was always wider than the measured one, by 0.35 eV on average."}}, "run_times": {"this_property": ["HSE06 single point with band energies (3 atoms, 6×6×6 k-mesh, bands at 1 k-point): 11 s on 16 vCPUs (AMD EPYC).", "HSE06 single point (3 atoms, 6×6×6 k-mesh): 14 s on 16 vCPUs (AMD EPYC).", "HSE06 single point (3 atoms, 4×4×4 k-mesh): 6 s on 16 vCPUs (AMD EPYC).", "HSE06+SOC single point (3 atoms, 4×4×4 k-mesh): 19 s on 16 vCPUs (AMD EPYC).", "Together these used 13 vCPU-minutes."]}}